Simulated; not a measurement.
{"title": "The residual resistivity of Rh (fcc) with Ir on sites of Rh, 25.0 for each 100 of all its sites", "composition, at.%": {"Rh": 75.0, "Ir": 25.0}, "the perfect crystal": "Rh (fcc), Fm-3m (225)", "series": ["The residual resistivity of Rh (fcc) with Ir on sites of Rh", "The residual resistivity of Rh (fcc) with defects, about 25 for each 100 of all the crystal's sites", "The residual resistivity of metals with Ir on sites of the host, about 25 for each 100 of all the crystal's sites"], "method": "The Kubo–Greenwood formula, summed by our own script on the levels and velocities of plane-wave PAW DFT in VASP 6.6.1, in r²SCAN, PBEsol and LDA, all on structures that PBEsol relaxed at 400 eV on 2×2×2 k-points. Each method has one self-consistent run on each cell, on 8 other inequivalent k-points, at 400 eV, with a Gaussian smearing of 0.1 eV and the PBE PAW datasets Rh and Ir. The runs have no spin, and no moments were tried. A periodic cell conducts perfectly by itself, so each one's conductivity, as a mean over directions, was summed with an added scattering rate η of 0.1 to 0.5 eV (a Lorentzian's half width), and fitted to 1/(ρ + aη) + cη. The result is the cells' mean ρ, and the extrapolation is our own. The atoms are at rest, so it leaves out phonons, as well as grain boundaries, surfaces, spin–orbit coupling and localisation beyond the cell.", "structures found by": "Three supercells of different shapes each had 208 Rh sites. In each, 52 random Rh atoms were replaced by Ir. Each cell was shaken and relaxed on the learned potential PET-MAD, and PBEsol then relaxed its atoms and its cell. The disorder is frozen in, and wasn't annealed. We didn't calculate whether the crystal would hold so much, or would hold it in this form, so a real film may instead have other defects, clusters or a second phase.", "our tests": "We compared about 680 of our results with about 3 defects for each 100 sites, in PBEsol, with the dilute limit by another method and program, which they needn't match exactly. In hosts with ample carriers, about 530 defects with no spin gave a median of 0.99 times that limit, with four fifths between 0.78 and 1.22 times, and all between 0.3 and 2.5. Another 70 weak scatterers, whose limit is under 5 µΩ·cm, gave 0.8 to 2.3 times, and 34 that were run with spin 0.2 to 1.9. In semimetals and other hosts with few carriers, 46 gave 0.1 to 3.3 times. That leaves out the cases that we call unresolved and ten whose guests lay in another place, and no larger amount was compared. The functionals share these errors, so their spread is no bound on them.", "lab check": "This method narrowly passed its lab check on crystals. r²SCAN (or PBEsol, for three with moments) was off by a factor of 1.32 on average, where our limit for passing is 1.35, against the measured residual resistivities of 21 crystals with 2 to 26% of vacancies or solutes. It gave 0.6 to 1.3 times the measured value, but 3.5 times for one nitride whose perfect crystal is unstable. It put in the right order all ten pairs that differ only in amount, and whose measured values differ by over 20%. None had interstitials or exchanged atoms, and none was of NiAl, TiN, Ru, Mo, Rh or Ir.", "doubts": ["The perfect crystal should give zero, but gives 0.31 µΩ·cm in r²SCAN, 0.33 µΩ·cm in PBEsol and 0.32 µΩ·cm in LDA, as the fit can take low transitions between a crystal's own bands for scattering. This value may be too high by about as much.", "Spin–orbit coupling, which these values lack, raised the resistivity of a lone defect of their sort by 34% in our other runs.", "Some of these results are doubtful; see the notes after them."], "the methods' range, as % of their mean": 3, "each element's rough share of the states at the Fermi level within the atoms' spheres, in r²SCAN, %": {"Rh": 79, "Ir": 21}, "the first cell": {"vectors, Å": [[3.793, -9.471, 9.472], [3.789, -7.582, -11.371], [13.26, 5.681, 0.004]], "atoms, Å": [["Rh", 17.05, -3.79, -9.48], ["Rh", 17.05, -5.69, -7.58], ["Rh", 15.16, -11.37, -3.79], ["Rh", 17.05, -9.48, -3.79], ["Rh", 15.16, -13.26, -1.9], ["Rh", 17.05, -11.38, -1.89], ["Rh", 18.94, -9.48, -1.89], ["Rh", 11.37, -5.69, -9.48], ["Rh", 13.26, -3.79, -9.47], ["Rh", 15.15, -1.9, -9.47], ["Rh", 9.47, -9.47, -7.58], ["Rh", 13.26, -5.69, -7.59], ["Rh", 15.16, -3.79, -7.58], ["Rh", 9.48, -11.36, -5.69], ["Rh", 13.25, -7.59, -5.68], ["Rh", 15.16, -5.69, -5.69], ["Rh", 17.05, -3.79, -5.7], ["Rh", 9.48, -13.28, -3.79], ["Rh", 11.37, -11.37, -3.79], ["Rh", 13.27, -9.49, -3.79], ["Rh", 15.16, -7.59, -3.79], ["Rh", 17.06, -5.69, -3.79], ["Rh", 9.48, -15.17, -1.89], ["Rh", 13.27, -11.38, -1.9], ["Rh", 15.16, -11.37, 0.0], ["Rh", 18.94, -7.59, 0.01], ["Rh", 5.69, -7.58, -9.48], ["Rh", 9.47, -3.8, -9.48], ["Rh", 5.68, -9.47, -7.58], ["Rh", 7.57, -7.58, -7.59], ["Rh", 9.47, -5.69, -7.58], ["Rh", 11.37, -3.79, -7.58], ["Rh", 13.26, -1.9, -7.58], ["Rh", 15.15, -0.02, -7.58], ["Rh", 5.68, -11.37, -5.69], ["Rh", 7.58, -9.48, -5.69], ["Rh", 9.47, -7.58, -5.69], ["Rh", 13.26, -3.8, -5.68], ["Rh", 15.16, -1.9, -5.7], ["Rh", 7.58, -11.38, -3.8], ["Rh", 11.38, -7.59, -3.79], ["Rh", 15.16, -3.79, -3.8], ["Rh", 7.58, -13.27, -1.9], ["Rh", 11.37, -9.48, -1.89], ["Rh", 13.26, -7.59, -1.9], ["Rh", 15.17, -5.69, -1.9], ["Rh", 7.58, -15.17, 0.0], ["Rh", 9.48, -13.27, 0.0], ["Rh", 11.37, -11.37, -0.01], ["Rh", 13.27, -9.49, 0.0], ["Rh", 15.16, -7.59, 0.0], ["Rh", 17.05, -5.68, 0.0], ["Rh", 13.27, -11.37, 1.9], ["Rh", 15.16, -9.48, 1.9], ["Rh", 17.05, -7.58, 1.9], ["Rh", 3.79, -7.58, -7.59], ["Rh", 5.69, -5.7, -7.59], ["Rh", 7.58, -3.79, -7.58], ["Rh", 5.69, -7.59, -5.69], ["Rh", 9.47, -3.79, -5.69], ["Rh", 11.37, -1.89, -5.69], ["Rh", 13.27, -0.01, -5.68], ["Rh", 5.68, -9.48, -3.8], ["Rh", 9.47, -5.68, -3.8], ["Rh", 13.26, -1.89, -3.78], ["Rh", 15.15, 0.0, -3.79], ["Rh", 5.68, -11.38, -1.91], ["Rh", 9.48, -7.57, -1.9], ["Rh", 13.26, -3.79, -1.9], ["Rh", 11.38, -7.59, 0.0], ["Rh", 7.58, -13.26, 1.89], ["Rh", 11.37, -9.48, 1.9], ["Rh", 13.26, -7.58, 1.9], ["Rh", 17.06, -3.8, 1.91], ["Rh", 13.26, -9.48, 3.79], ["Rh", 15.16, -7.58, 3.78], ["Rh", 3.79, -5.69, -5.68], ["Rh", 5.69, -3.79, -5.69], ["Rh", 3.78, -7.58, -3.79], ["Rh", 7.57, -3.79, -3.8], ["Rh", 9.48, -1.89, -3.79], ["Rh", 11.37, 0.0, -3.79], ["Rh", 13.25, 1.89, -3.79], ["Rh", 9.48, -3.8, -1.9], ["Rh", 13.26, 0.0, -1.9], ["Rh", 5.69, -9.48, 0.0], ["Rh", 9.47, -5.68, 0.0], ["Rh", 13.26, -1.9, 0.0], ["Rh", 7.58, -9.48, 1.9], ["Rh", 9.47, -7.57, 1.89], ["Rh", 15.15, -1.89, 1.9], ["Rh", 7.58, -11.38, 3.79], ["Rh", 9.47, -9.47, 3.79], ["Rh", 11.37, -7.58, 3.79], ["Rh", 13.26, -5.69, 3.79], ["Rh", 15.16, -3.79, 3.8], ["Rh", 13.27, -7.59, 5.69], ["Rh", 15.16, -5.69, 5.7], ["Rh", 18.95, -7.58, 3.79], ["Rh", 5.69, -1.89, -3.79], ["Rh", 7.58, 0.0, -3.79], ["Rh", 3.78, -5.68, -1.9], ["Rh", 7.57, -1.89, -1.89], ["Rh", 13.26, 3.79, -1.89], ["Rh", 3.78, -7.58, -0.01], ["Rh", 5.69, -5.68, 0.0], ["Rh", 7.58, -3.79, 0.0], ["Rh", 9.48, -1.89, 0.0], ["Rh", 11.37, 0.01, 0.0], ["Rh", 13.26, 1.89, 0.0], ["Rh", 5.69, -7.57, 1.9], ["Rh", 7.57, -5.69, 1.91], ["Rh", 9.47, -3.8, 1.9], ["Rh", 11.37, -1.89, 1.9], ["Rh", 5.68, -9.47, 3.79], ["Rh", 9.47, -5.68, 3.79], ["Rh", 11.37, -3.79, 3.8], ["Rh", 15.15, -0.01, 3.79], ["Rh", 5.69, -11.37, 5.69], ["Rh", 7.58, -9.46, 5.68], ["Rh", 9.48, -7.57, 5.68], ["Rh", 11.37, -5.68, 5.69], ["Rh", 13.26, -3.8, 5.69], ["Rh", 15.15, -1.9, 5.69], ["Rh", 11.37, -7.58, 7.58], ["Rh", 13.26, -5.68, 7.58], ["Rh", 15.16, -3.79, 7.58], ["Rh", 1.9, -3.78, -1.9], ["Rh", 3.79, -1.89, -1.89], ["Rh", 5.68, 0.01, -1.89], ["Rh", 9.48, 1.89, 0.0], ["Rh", 11.37, 3.79, 0.0], ["Rh", 3.79, -5.68, 1.89], ["Rh", 5.68, -3.78, 1.9], ["Rh", 7.58, -1.89, 1.89], ["Rh", 11.37, 1.89, 1.91], ["Rh", 5.69, -5.69, 3.79], ["Rh", 7.58, -3.78, 3.8], ["Rh", 9.47, -1.89, 3.79], ["Rh", 11.37, 0.0, 3.79], ["Rh", 7.58, -5.69, 5.68], ["Rh", 9.48, -3.79, 5.69], ["Rh", 11.38, -1.89, 5.68], ["Rh", 5.68, -9.46, 7.57], ["Rh", 7.58, -7.58, 7.58], ["Rh", 9.47, -5.68, 7.59], ["Rh", 1.89, -1.89, 0.0], ["Rh", 3.79, 0.0, 0.0], ["Rh", 5.69, 1.9, 0.01], ["Rh", 1.9, -3.79, 1.9], ["Rh", 3.79, -1.9, 1.89], ["Rh", 5.68, 0.01, 1.9], ["Rh", 3.79, -3.78, 3.79], ["Rh", 3.8, -5.69, 5.68], ["Rh", 3.79, -7.58, 7.58], ["Rh", 3.79, -7.58, -11.37], ["Ir", 17.05, -7.58, -5.68], ["Ir", 18.94, -7.59, -3.79], ["Ir", 11.37, -7.58, -7.58], ["Ir", 11.37, -9.48, -5.69], ["Ir", 11.37, -13.27, -1.89], ["Ir", 15.16, -9.48, -1.89], ["Ir", 17.05, -7.6, -1.89], ["Ir", 17.05, -9.48, 0.0], ["Ir", 7.58, -5.69, -9.48], ["Ir", 11.38, -5.68, -5.69], ["Ir", 9.48, -9.48, -3.8], ["Ir", 13.26, -5.69, -3.8], ["Ir", 9.48, -11.37, -1.9], ["Ir", 17.04, -3.78, -1.89], ["Ir", 7.57, -5.69, -5.69], ["Ir", 7.58, -7.58, -3.79], ["Ir", 11.37, -3.79, -3.79], ["Ir", 7.59, -9.48, -1.89], ["Ir", 11.38, -5.69, -1.89], ["Ir", 15.16, -1.9, -1.89], ["Ir", 7.58, -11.38, 0.0], ["Ir", 9.47, -9.48, 0.01], ["Ir", 13.26, -5.69, 0.0], ["Ir", 15.17, -3.8, 0.0], ["Ir", 9.48, -11.36, 1.9], ["Ir", 15.16, -5.69, 1.9], ["Ir", 17.05, -5.69, 3.8], ["Ir", 7.58, -1.89, -5.69], ["Ir", 5.69, -5.69, -3.79], ["Ir", 5.68, -7.59, -1.9], ["Ir", 7.57, -5.68, -1.89], ["Ir", 11.36, -1.89, -1.89], ["Ir", 7.58, -7.58, 0.0], ["Ir", 11.36, -3.79, 0.01], ["Ir", 15.15, 0.0, 0.01], ["Ir", 5.69, -11.38, 1.9], ["Ir", 11.37, -5.69, 1.91], ["Ir", 13.26, -3.8, 1.9], ["Ir", 17.05, -3.79, 5.69], ["Ir", 3.79, -3.79, -3.8], ["Ir", 5.68, -3.79, -1.89], ["Ir", 9.48, 0.0, -1.9], ["Ir", 11.36, 1.9, -1.89], ["Ir", 13.27, 0.01, 1.9], ["Ir", 7.59, -7.57, 3.8], ["Ir", 13.25, -1.89, 3.79], ["Ir", 3.78, -3.79, 0.0], ["Ir", 5.69, -1.89, 0.0], ["Ir", 7.58, 0.0, 0.0], ["Ir", 9.46, 0.0, 1.9], ["Ir", 3.79, -7.57, 3.79], ["Ir", 5.69, -7.58, 5.68]]}, "notes_on_the_results": {"doubts": ["In PBEsol and LDA a higher range of η moves the value by over 20%."]}, "run_times": ["relaxations with the learned potential PET-MAD, and not DFT, 4 runs (208 atoms): 33 to 39 s each on 4 vCPUs (AMD EPYC, Intel Xeon).", "PBEsol relaxation, in VASP, 4 runs (208 atoms): 1,520 to 3,247 s each on 32 vCPUs (AMD EPYC, Intel Xeon).", "r²SCAN single point with optical matrix elements, in VASP, 6 runs (208 atoms): 2,583 to 9,792 s each on 32 vCPUs (AMD EPYC, Intel Xeon).", "PBEsol single point with optical matrix elements, in VASP, 6 runs (208 atoms): 1,540 to 5,539 s each on 32 vCPUs (AMD EPYC, Intel Xeon).", "LDA single point with optical matrix elements, in VASP, 6 runs (208 atoms): 1,987 to 7,543 s each on 32 vCPUs (AMD EPYC, Intel Xeon)."]}